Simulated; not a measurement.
{"formula": "LaVO4", "space_group": "P2_1/c", "property": "relaxed structure and ground state", "method": {"name": "BLYP", "program": "dft", "in_general": "The crystal is relaxed with density functional theory in a plane-wave PAW code, using BLYP, a GGA functional, with spin. DFT starts from a learned potential's guess (PET-MAD or PET-OMat) where that lies near the starting structure, and from the starting structure too where the guess goes far. A few collinear magnetic orders are tried wherever a moment survives, and the relaxation keeps the starting symmetry unless such an order lowers it. All this is at 0 K, for perfectly ordered crystals, without zero-point energy, spin–orbit coupling, a Hubbard U or long-range dispersion forces."}, "structure": {"cell": {"a": 6.864, "b": 7.424, "c": 8.568, "beta": 125.64}, "sites": [["La", "4e", 0.1836, 0.1522, 0.2788], ["V", "4e", 0.3117, 0.6611, 0.1996], ["O", "4e", 0.1172, 0.657, 0.6141], ["O", "4e", 0.1741, 0.0029, 0.7503], ["O", "4e", 0.3478, 0.5979, 0.0252], ["O", "4e", 0.3964, 0.2146, 0.1161]], "relaxed_in": "BLYP", "starting_structure": "a measured one from the Crystallography Open Database", "before_relaxation": {"space_group": "P2_1/c", "cell": {"a": 6.725, "b": 7.283, "c": 8.399, "beta": 125.8}, "sites": [["La", "4e", 0.1726, 0.1572, 0.2762], ["V", "4e", 0.3143, 0.6648, 0.1992], ["O", "4e", 0.1102, 0.6564, 0.6143], ["O", "4e", 0.1829, 0.0021, 0.7554], ["O", "4e", 0.3413, 0.605, 0.0171], ["O", "4e", 0.3902, 0.2205, 0.1179]]}}, "values": {"volume_Å3_per_atom": 14.79, "density_g_per_cm3": 4.75, "formation_energy_eV_per_atom": -3.185, "band_gap_eV": 3.39, "least_direct_gap_eV": 3.44, "magnetic_order": "none"}, "measured": ["Measured at an unlisted temperature: a = 6.725 Å, b = 7.283 Å, c = 8.399 Å and β = 125.80° (Journal of Applied Crystallography, 2010; COD 2300278). The relaxed volume is 6.3% larger. In the measured cell, the relaxed fractional coordinates put every atom within 0.08 Å of its measured place."], "notes_on_the_results": {"notes": ["Relaxed LaVO₄: space group P2_1/c, 24 atoms in the primitive cell, 14.79 Å³ per atom, 4.75 g/cm³", "Neighbours: La has 9 O at 2.53 to 3.05 Å [1 more O at 3.53 Å]. V has 4 O (1 at 1.72, 2 at 1.73 and 1 at 1.74 Å) [VO₄ tetrahedron, angles 100 to 116°]. O1 has 1 V at 1.73 Å and 3 La (1 at 2.59, 1 at 2.74 and 1 at 3.05 Å). O2 has 1 V at 1.74 Å and 2 La at 2.57 and 2.59 Å. O3 has 1 V at 1.72 Å and 2 La at 2.53 and 2.65 Å. O4 has 1 V at 1.73 Å and 2 La at 2.56 and 2.58 Å. The shortest La–V distance is 3.36 Å.", "Formation energy: −3.185 eV per atom, from double hcp La (space group P6_3/mmc), bcc V (space group Im-3m) and O₂ molecules.", "Magnetism: no moments survive from a start with parallel spins.", "Band gap (BLYP): 3.39 eV, indirect, from the zone-boundary point k = (0.5, 0, 0) to a point near k = (0.5, 0.33, 0). At their nearest, the two edges' k-points lie 0.28 Å⁻¹ apart. The least direct gap is 3.44 eV, at a point near k = (0.29, 0, −0.65). Here k is in the reciprocal axes of the conventional cell."]}, "run_times": {"this_calculation": ["The learned potential PET-OMat, first guess at the structure, which DFT may not use (24 atoms): 13 s on 4 vCPUs (AMD EPYC).", "BLYP single point (24 atoms, 36 k-points, spin-polarised): 22 s on 4 vCPUs (AMD EPYC).", "BLYP single point (24 atoms, 120 k-points): 17 s on 16 vCPUs (AMD EPYC).", "BLYP relaxation (24 atoms, 36 k-points, 7 steps): 16 s on 16 vCPUs (AMD EPYC).", "BLYP single point with band energies (24 atoms, 30 k-points, bands at 88 k-points): 7 s on 16 vCPUs (AMD EPYC).", "BLYP single point with band energies, 2 runs (24 atoms, 30 k-points): 10 s (bands at 11 k-points) and 17 s (bands at 35 k-points) on 4 vCPUs (AMD EPYC).", "Together these used 15 vCPU-minutes."]}}